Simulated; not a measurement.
{"formula": "Ag2VI3O11", "space_group": "Pbca", "property": "an insulator's quasiparticle gap, as photoemission measures it", "method": {"name": "G₀W₀, starting from the crystal as relaxed in r²SCAN+rVV10", "program": "dft", "settings": {"start": "r²SCAN"}, "as_run": ["G₀W₀ from r²SCAN, by the DFT code, on the structure that r²SCAN+rVV10 relaxed in the DFT code, with the screening's full dependence on frequency and without spin–orbit coupling or phonons."], "by_quantity": ["band gap, least direct gap: G₀W₀ from r²SCAN"], "in_general": "One step of many-body perturbation theory corrects a starting functional's band edges for screened exchange and correlation. Excitons, phonons and spin–orbit coupling, which usually lower absorption edges, are left out. Started from r²SCAN it averaged 0.1 eV above 24 simple solids' measured gaps, and started from HSE06 0.3, scattering by 0.2. Those tests extrapolated the basis, where this calculation takes the DFT code's correction for it, and their errors needn't hold where compact d or f levels form a band edge. The DFT code calculates the quasiparticle levels. Our own scripts extrapolate them in k-points, apply the DFT code's correction for the incomplete basis, interpolate the corrections onto the crystal's denser bands, and for heavy atoms may estimate spin–orbit coupling from its effect in r²SCAN."}, "notes": ["G₀W₀ from r²SCAN, by the DFT code, on the structure that r²SCAN+rVV10 relaxed in the DFT code, with the screening's full dependence on frequency and without spin–orbit coupling or phonons."], "caution": "Some of these results are doubtful; see the notes after them.", "values": {"band_gap_by_G₀W₀_from_r²SCAN_in_eV": 2.62, "least_direct_gap_by_G₀W₀_from_r²SCAN_in_eV": 2.64, "excess_of_the_least_direct_gap_over_the_band_gap_by_G₀W₀_from_r²SCAN_in_eV": 0.02}, "structure": {"cell": {"a": 7.051, "b": 34.616, "c": 7.718}, "sites": [["Ag", "8c", 0.0482, 0.0821, 0.2363], ["Ag", "8c", 0.0458, 0.2387, 0.7816], ["V", "8c", 0.0406, 0.5819, 0.7823], ["I", "8c", 0.19, 0.6831, 0.0537], ["I", "8c", 0.1995, 0.6492, 0.5356], ["I", "8c", 0.2477, 0.0063, 0.0188], ["O", "8c", 0.0177, 0.121, 0.8743], ["O", "8c", 0.051, 0.6887, 0.4674], ["O", "8c", 0.0535, 0.5299, 0.8982], ["O", "8c", 0.0547, 0.038, 0.9518], ["O", "8c", 0.0704, 0.1865, 0.4116], ["O", "8c", 0.0814, 0.6066, 0.9556], ["O", "8c", 0.1834, 0.69, 0.8193], ["O", "8c", 0.2001, 0.6215, 0.3343], ["O", "8c", 0.2154, 0.5314, 0.2254], ["O", "8c", 0.2288, 0.7333, 0.1075], ["O", "8c", 0.2339, 0.0748, 0.6925]], "relaxed_in": "r²SCAN+rVV10", "starting_structure": "a measured one from the Crystallography Open Database"}, "notes_on_the_results": {"notes": ["Band gap by G₀W₀: 2.62 eV, indirect, from Γ to a point near k = (0.21, 0.17, 0). At their nearest, the two edges' k-points lie 0.19 Å⁻¹ apart. The least direct gap is 2.64 eV, at Γ. Other k-points, in another valley or along a flat band, lie so near an edge in energy that whether the gap is direct is too close to tell. Taken at face value, the valence band is about as high at a point near k = (0, 0, 0.38) as at Γ, and the conduction band is 0.04 eV higher at a point near k = (0, 0, 0.25) than at a point near k = (0.21, 0.17, 0). Here k is in the reciprocal axes of the conventional cell.", "In r²SCAN without rVV10, G₀W₀'s two edge states lie 0.96 eV apart. With bare exact exchange in place of r²SCAN's exchange and correlation they would lie 13.6 eV apart, so screening takes back 11.0 eV. The quasiparticles' weights Z are 0.73 at the top and 0.70 at the bottom.", "Convergence: 4 k-points, with the screening and the empty bands cut off at 100 eV, give an unconverged 2.65 eV between the final edge states. Extrapolating the mesh, from 2 and 4 points, changes that by +0.02 eV. The DFT code's own correction for the incomplete basis, taken from two further runs on that finer mesh, one without it and one with it and with the program's own choice of bands and screening cutoff, changes those states' separation by −0.04 eV. The numerical error is about ±0.25 eV, mostly from the basis. That error's share from the basis isn't measured for this crystal, but is taken as 40% of the correction, and at least 0.25 eV.", "G₀W₀ more than doubles r²SCAN's gap, so it depends more than usual on that start. In our tests on 14 such crystals (with an extrapolated basis), a start from HSE06 gave 0.1 to 1.3 eV more, with a median of 0.45. The compact d levels of Ag and V converge very slowly with the basis in GW, so where they form a band edge, the gap rests on the DFT code's correction for that basis, and may be off by a few tenths of an eV. But its accuracy isn't established for V, where the error may be larger. Spin–orbit coupling narrows r²SCAN's gap by 0.04 eV, and with its effect on each edge G₀W₀ would give about 2.58 eV."], "on_the_method": {"caveats": ["The compact d levels of Ag and V converge very slowly with the basis in GW, so where they form a band edge, the gap rests on the DFT code's correction for that basis, and may be off by a few tenths of an eV. But its accuracy isn't established for V, where the error may be larger.", "The numerical error is about ±0.25 eV, mostly from the basis. That error's share from the basis isn't measured for this crystal, but is taken as 40% of the correction, and at least 0.25 eV.", "G₀W₀ more than doubles r²SCAN's gap, so it depends more than usual on that start. In our tests on 14 such crystals (with an extrapolated basis), a start from HSE06 gave 0.1 to 1.3 eV more, with a median of 0.45."], "uncertainty_of_the_calculation": {"band gap": "0.25 eV"}}}, "run_times": {"this_calculation": ["G₀W₀@r²SCAN quasiparticle energies with their ground state, 2 runs (136 atoms, 4,950 bands, 100 eV screening cutoff): 6.0 min (2 k-points) and 6.8 min (4 k-points) on 60 vCPUs (AMD EPYC).", "G₀W₀@r²SCAN quasiparticle energies without the basis correction, with their ground state (136 atoms, 4 k-points, 4,950 bands, 100 eV screening cutoff): 27 min on 60 vCPUs (Intel Xeon).", "G₀W₀@r²SCAN quasiparticle energies with the basis correction, with their ground state (136 atoms, 4 k-points, 3,124 bands, 101 eV screening cutoff): 20 min on 60 vCPUs (Intel Xeon).", "r²SCAN single point, 2 runs (136 atoms): 2.0 min (24 k-points) and 2.7 min (12 k-points) on 16 vCPUs (Intel Xeon).", "r²SCAN single point with band energies, 3 runs (136 atoms, 18 k-points): from 2.6 min (bands at 1 k-point) to 4.7 min (bands at 41 k-points) on 16 vCPUs (Intel Xeon), summing to 11 min.", "r²SCAN+SOC single point with band energies (136 atoms, 12 k-points, with a search for the band edges over many further k-points): 12 min on 16 vCPUs (Intel Xeon).", "r²SCAN+rVV10 single point with band energies (136 atoms, 18 k-points, bands at 2 k-points): 2.3 min on 16 vCPUs (AMD EPYC).", "Together these used 67 vCPU-hours."]}}